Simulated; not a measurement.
{"formula": "La3IrPd2Sn3", "space_group": "P-62m", "property": "optical response and colour of a metal", "method": {"name": "r²SCAN", "program": "dft", "known_error": "In our tests on 21 metals, its reflectance near 633 nm missed the measured one by 4 percentage points in the median, but by 19 to 28 in copper, TiN and AuAl₂, and in an earlier test by 38 in VN."}, "notes": ["The spectrum is that of independent particles, without local fields or spin–orbit coupling. The free electrons' damping isn't calculated, but taken as 0.1 eV. The transitions between bands are smeared by 0.1 eV, and their lifetimes, which would smooth peaks and dips, are left out.", "A reflectance is a flat surface's at normal incidence, and the colour is that of its mirror reflection in daylight. They and ε are means over polarisations. The film is free-standing and has that mean ε, and the sunlight is AM1.5G. The sphere is far smaller than the wavelength, and a value for a range is a mean over photon energy.", "r²SCAN misplaces the f levels of La, so the transitions from or to them are unreliable.", "The lowest plasmon is taken as the first energy at which ε₁ rises through zero with an ε₂ under 2, or under 5 if that zero is sharp. The strongest peak of energy loss can lie far higher. Over 8 eV ε₁ often grazes zero, so the plasmon can be many eV wide, and another zero could have counted. Its energy hasn't been tested against measurement."], "values": {"unscreened_plasma_energy_of_free_electrons_eV": 2.62, "least_unscreened_plasma_energy_over_polarisations_eV": 2.29, "polarisation_of_plasmon_and_onset": "along c", "lowest_plasmon_eV": 13.11, "interband_onset_eV": null, "reflectance_percent": {"450 nm": 49, "550 nm": 48, "633 nm": 52, "650 nm": 52}, "permittivity_at_633_nm": {"ε1": 6.1, "ε2": 21}, "interband_ε2": {"0.5 eV": 17, "0.75 eV": 10, "1 eV": 17, "1.25 eV": 20, "1.5 eV": 22, "2 eV": 21, "3 eV": 15, "5 eV": 9.7}, "colour_CIELAB": {"L*": 75, "a*": 2, "b*": 1, "C*": 2}, "sunlight_absorbed_by_an_opaque_piece_percent": 51, "daylight_through_a_10_nm_film_percent": 24, "width_of_hyperbolic_range_eV": 0.0, "absorption_of_a_small_sphere_in_water_um2_per_um3": {"400 to 700 nm": 12, "700 to 1350 nm": 3.5}, "mean_interband_ε2_from_800_to_2500_nm": 17}, "structure": {"cell": {"a": 7.672, "c": 4.19}, "sites": [["La", "3f", 0.4106, 0, 0], ["Ir", "1a", 0, 0, 0], ["Pd", "2d", "1/3", "2/3", 0.5], ["Sn", "3g", 0.7558, 0, 0.5]], "relaxed_in": "r²SCAN", "starting_structure": "a calculated one from the Open Quantum Materials Database"}, "ground_state": {"method": "r²SCAN", "program": "dft", "energy_above_hull_meV_per_atom": 0, "magnetic_order": "none"}, "notes_on_the_results": {"notes": ["The free electrons' plasma energy is 2.62 eV (2.3 across c and 3.2 along c). The plasmon is given for light polarised along c, where the crystal conducts best. That polarisation's ε₁ first rises through zero at 0.61 eV, but with an ε₂ of 7.8 that is too damped to count as a plasmon. The lowest zero that is sharp, or has little loss, is the plasmon at 13.11 eV.", "Up to 8 eV, the mean ε₂ of the transitions between bands has a local peak of 27 at 1.7 eV. For light polarised along c, the ε₂ of the transitions between bands is already over 1 at 0.3 eV, the lowest energy that is looked at, so no onset is given. A clear window, in which it stays under 1 just above the plasmon, is looked for only where the plasmon lies under 5 eV.", "At 633 nm, depending on the polarisation, it reflects 53% across c and 49% along c, a contrast of 4 points.", "The absorption of a small sphere of it in water has no strong, clear peak between 0.5 and 5 eV, but rises to 52 μm² per μm³ by 5 eV. The sphere's plasmon needs ε₁ near −3.5 and a small ε₂.", "From 3.75 eV to 4.18 eV, ε₁ is negative for one polarisation and positive for another, and that is the widest of several such stretches. But to count as hyperbolic it has to be larger in size than ε₂ in both, and no such range is 0.05 eV wide. Within that stretch it comes nearest at 3.93 eV, where ε is 1.4 + 13i across c and −1.6 + 15i along c."]}, "run_times": {"this_property": ["r²SCAN single point with independent-particle optics (9 atoms, 396 k-points, 176 bands, k·p interpolation between the k-points): 2.6 min on 4 vCPUs (AMD EPYC)."]}}